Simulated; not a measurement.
{"series": "A free film of a compound in the phase antipolar orthorhombic (Pbca) with (211) faces, 3 layers of cations thick, at its crystal's own lattice, bare", "what_changes": "the compound", "about": "These values are gathered from the members' own records, and the series may have further members that aren't given here. A pair of members is compared in the methods that have both. The methods disagree on it if two put it in opposite orders, each by more than any stated margin, and it's otherwise too close to tell if one is within that margin. Signs are counted likewise. A percentage is null where the mean size is within the margin. Agreement between methods doesn't show that they're right.", "quantities": [{"quantity": "the mean surface energy of its two faces, in J/m²", "methods_and_checks": ["Single points, in VASP unless another code is named, on r²SCAN+rVV10 structures that the learned potential PET-MAD searched, at 0 K with static nuclei. One-shot HSE06 is HSE06's energy and levels on r²SCAN+rVV10's orbitals, without self-consistency. r²SCAN+rVV10's bare surface energies, as means over Wulff shapes, against 17 measured on oxides, nearly all by calorimetry on powders: 28% off on average (our mark is 25%), and 7 are too large in size; the changes between them are 79% off (mark 50%), and 37 of 49 go the right way. This missed our marks. The measurements disagree too: monoclinic ZrO2 has 3.45 J/m² by its heat of solution (Radha et al., 2009), and 1.93 by that of adsorbing water (Drazin and Castro, 2015). r²SCAN+rVV10's shifts of the outer atoms, against 18 from diffraction on TiO2, Al2O3, MgO and ZnO: 64% off on average (our mark is 40%), and 12 are too large in size; 16 of 18 have the right sign. This missed our marks. A search with twice the effort, from another seed, found a lower form, by over 0.02 J/m², in 0 of 40 bare films that keep their phase. The largest gain was 0.00 J/m², or 0% of their mean surface energy. The records give the forms so found, but a film with no such start may have missed as much."], "members": [{"member": "HfO2", "r²SCAN+rVV10": 1.64, "r²SCAN": 1.382, "PBEsol": 1.303, "LDA": 1.553, "one-shot HSE06": 1.246}, {"member": "ZrO2", "r²SCAN+rVV10": 1.483, "r²SCAN": 1.246, "PBEsol": 1.195, "LDA": 1.436, "one-shot HSE06": 1.15}, {"member": "Hf0.5Zr0.5O2", "r²SCAN+rVV10": 1.558, "r²SCAN": 1.311, "PBEsol": 1.247, "LDA": 1.492, "one-shot HSE06": 1.197}], "agreement": {"margin": 0.02, "all methods": {"on_each_member's_sign": {"agree": 3, "disagree": 0}, "on_each_pair's_order": {"agree": 3, "disagree": 0}}, "r²SCAN against r²SCAN+rVV10": {"on_each_member's_sign": {"agree": 3, "disagree": 0}, "on_each_pair's_order": {"agree": 3, "disagree": 0}, "mean_difference": -0.247, "mean_absolute_difference_as_percent_of_the_mean_size": 15.9, "mean_absolute_difference_in_changes_between_members_as_percent_of_their_mean_size": 13.4}, "PBEsol against r²SCAN+rVV10": {"on_each_member's_sign": {"agree": 3, "disagree": 0}, "on_each_pair's_order": {"agree": 3, "disagree": 0}, "mean_difference": -0.312, "mean_absolute_difference_as_percent_of_the_mean_size": 20.0, "mean_absolute_difference_in_changes_between_members_as_percent_of_their_mean_size": 31.2}, "LDA against r²SCAN+rVV10": {"on_each_member's_sign": {"agree": 3, "disagree": 0}, "on_each_pair's_order": {"agree": 3, "disagree": 0}, "mean_difference": -0.0667, "mean_absolute_difference_as_percent_of_the_mean_size": 4.3, "mean_absolute_difference_in_changes_between_members_as_percent_of_their_mean_size": 25.5}, "one-shot HSE06 against r²SCAN+rVV10": {"on_each_member's_sign": {"agree": 3, "disagree": 0}, "on_each_pair's_order": {"agree": 3, "disagree": 0}, "mean_difference": -0.363, "mean_absolute_difference_as_percent_of_the_mean_size": 23.2, "mean_absolute_difference_in_changes_between_members_as_percent_of_their_mean_size": 38.9}}}, {"quantity": "the film's energy over the compound's usual crystal, in meV per cation", "methods_and_checks": ["Single points, in VASP unless another code is named, on r²SCAN+rVV10 structures that the learned potential PET-MAD searched, at 0 K with static nuclei. One-shot HSE06 is HSE06's energy and levels on r²SCAN+rVV10's orbitals, without self-consistency. r²SCAN+rVV10's bare surface energies, as means over Wulff shapes, against 17 measured on oxides, nearly all by calorimetry on powders: 28% off on average (our mark is 25%), and 7 are too large in size; the changes between them are 79% off (mark 50%), and 37 of 49 go the right way. This missed our marks. The measurements disagree too: monoclinic ZrO2 has 3.45 J/m² by its heat of solution (Radha et al., 2009), and 1.93 by that of adsorbing water (Drazin and Castro, 2015). r²SCAN+rVV10's shifts of the outer atoms, against 18 from diffraction on TiO2, Al2O3, MgO and ZnO: 64% off on average (our mark is 40%), and 12 are too large in size; 16 of 18 have the right sign. This missed our marks. A search with twice the effort, from another seed, found a lower form, by over 0.02 J/m², in 0 of 40 bare films that keep their phase. The largest gain was 0.00 J/m², or 0% of their mean surface energy. The records give the forms so found, but a film with no such start may have missed as much."], "members": [{"member": "HfO2", "r²SCAN+rVV10": 787.0, "r²SCAN": 687.3, "PBEsol": 648.4, "LDA": 751.5, "one-shot HSE06": 636.8}, {"member": "ZrO2", "r²SCAN+rVV10": 723.4, "r²SCAN": 630.2, "PBEsol": 607.1, "LDA": 706.8, "one-shot HSE06": 599.3}, {"member": "Hf0.5Zr0.5O2", "r²SCAN+rVV10": 752.8, "r²SCAN": 656.3, "PBEsol": 626.1, "LDA": 727.4, "one-shot HSE06": 616.6}], "agreement": {"margin": 3.0, "all methods": {"on_each_member's_sign": {"agree": 3, "disagree": 0}, "on_each_pair's_order": {"agree": 3, "disagree": 0}}, "r²SCAN against r²SCAN+rVV10": {"on_each_member's_sign": {"agree": 3, "disagree": 0}, "on_each_pair's_order": {"agree": 3, "disagree": 0}, "mean_difference": -96.5, "mean_absolute_difference_as_percent_of_the_mean_size": 12.8, "mean_absolute_difference_in_changes_between_members_as_percent_of_their_mean_size": 10.2}, "PBEsol against r²SCAN+rVV10": {"on_each_member's_sign": {"agree": 3, "disagree": 0}, "on_each_pair's_order": {"agree": 3, "disagree": 0}, "mean_difference": -127.0, "mean_absolute_difference_as_percent_of_the_mean_size": 16.9, "mean_absolute_difference_in_changes_between_members_as_percent_of_their_mean_size": 35.1}, "LDA against r²SCAN+rVV10": {"on_each_member's_sign": {"agree": 3, "disagree": 0}, "on_each_pair's_order": {"agree": 3, "disagree": 0}, "mean_difference": -25.8, "mean_absolute_difference_as_percent_of_the_mean_size": 3.4, "mean_absolute_difference_in_changes_between_members_as_percent_of_their_mean_size": 29.7}, "one-shot HSE06 against r²SCAN+rVV10": {"on_each_member's_sign": {"agree": 3, "disagree": 0}, "on_each_pair's_order": {"agree": 3, "disagree": 0}, "mean_difference": -137.0, "mean_absolute_difference_as_percent_of_the_mean_size": 18.1, "mean_absolute_difference_in_changes_between_members_as_percent_of_their_mean_size": 41.0}}}, {"quantity": "the film's gap, in eV", "methods_and_checks": ["Single points, in VASP unless another code is named, on r²SCAN+rVV10 structures that the learned potential PET-MAD searched, at 0 K with static nuclei. One-shot HSE06 is HSE06's energy and levels on r²SCAN+rVV10's orbitals, without self-consistency. The crystals' ionisation energies in HSE06, one-shot or self-consistent, against 9 from photoemission on oxides and GaN: 7% off on average (our mark is 10%), and 3 are too large in size; the changes between them are 71% off (mark 50%), and 24 of 27 go the right way. This missed our marks. A search with twice the effort, from another seed, found a lower form, by over 0.02 J/m², in 0 of 40 bare films that keep their phase. The largest gain was 0.00 J/m², or 0% of their mean surface energy. The records give the forms so found, but a film with no such start may have missed as much. One-shot gaps are wider than self-consistent ones by 10% in TiO2, 32% in CeO2, and within 5% of them in our other compounds that had both."], "members": [{"member": "HfO2", "r²SCAN+rVV10": 4.24, "one-shot HSE06": 5.46}, {"member": "ZrO2", "r²SCAN+rVV10": 3.94, "one-shot HSE06": 5.13}, {"member": "Hf0.5Zr0.5O2", "r²SCAN+rVV10": 4.04, "one-shot HSE06": 5.24}], "agreement": {"margin": 0.05, "one-shot HSE06 against r²SCAN+rVV10": {"on_each_member's_sign": {"agree": 3, "disagree": 0}, "on_each_pair's_order": {"agree": 3, "disagree": 0}, "mean_difference": 1.2, "mean_absolute_difference_as_percent_of_the_mean_size": 29.5, "mean_absolute_difference_in_changes_between_members_as_percent_of_their_mean_size": 10.0}}}, {"quantity": "the crystal's ionisation energy through the film's faces, as their mean, in eV", "methods_and_checks": ["Single points, in VASP unless another code is named, on r²SCAN+rVV10 structures that the learned potential PET-MAD searched, at 0 K with static nuclei. One-shot HSE06 is HSE06's energy and levels on r²SCAN+rVV10's orbitals, without self-consistency. The crystals' ionisation energies in HSE06, one-shot or self-consistent, against 9 from photoemission on oxides and GaN: 7% off on average (our mark is 10%), and 3 are too large in size; the changes between them are 71% off (mark 50%), and 24 of 27 go the right way. This missed our marks. A search with twice the effort, from another seed, found a lower form, by over 0.02 J/m², in 0 of 40 bare films that keep their phase. The largest gain was 0.00 J/m², or 0% of their mean surface energy. The records give the forms so found, but a film with no such start may have missed as much. One-shot gaps are wider than self-consistent ones by 10% in TiO2, 32% in CeO2, and within 5% of them in our other compounds that had both."], "members": [{"member": "HfO2", "r²SCAN+rVV10": 7.6, "one-shot HSE06": 8.35}, {"member": "ZrO2", "r²SCAN+rVV10": 7.42, "one-shot HSE06": 8.16}, {"member": "Hf0.5Zr0.5O2", "r²SCAN+rVV10": 7.49, "one-shot HSE06": 8.24}], "agreement": {"margin": 0.05, "one-shot HSE06 against r²SCAN+rVV10": {"on_each_member's_sign": {"agree": 3, "disagree": 0}, "on_each_pair's_order": {"agree": 3, "disagree": 0}, "mean_difference": 0.747, "mean_absolute_difference_as_percent_of_the_mean_size": 10.0, "mean_absolute_difference_in_changes_between_members_as_percent_of_their_mean_size": 5.6}}}, {"quantity": "the mean surface stress, in N/m", "methods_and_checks": ["Single points, in VASP unless another code is named, on r²SCAN+rVV10 structures that the learned potential PET-MAD searched, at 0 K with static nuclei. One-shot HSE06 is HSE06's energy and levels on r²SCAN+rVV10's orbitals, without self-consistency. It hasn't been checked against measurements. A search with twice the effort, from another seed, found a lower form, by over 0.02 J/m², in 0 of 40 bare films that keep their phase. The largest gain was 0.00 J/m², or 0% of their mean surface energy. The records give the forms so found, but a film with no such start may have missed as much."], "members": [{"member": "HfO2", "r²SCAN+rVV10": 3.99}, {"member": "ZrO2", "r²SCAN+rVV10": 3.6}, {"member": "Hf0.5Zr0.5O2", "r²SCAN+rVV10": 3.79}]}]}